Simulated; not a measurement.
{"formula": "LaAuZn2", "space_group": "Amm2", "property": "plasma frequency and Fermi velocity", "method": {"name": "r²SCAN", "program": "The DFT code and BoltzTraP2 26.3.1", "known_error": "In our tests on 28 metals, its plasma frequencies missed the measured ones by 13% in the median and were mostly too high, most of all in the magnets Fe and FeSn, at 1.7 and 2.6 times the measured."}, "notes": ["BoltzTraP2 interpolated the bands from 1540 irreducible k-points. The sums over the Fermi surface are at 300 K, without spin–orbit coupling. The plasma frequency is Drude's, unscreened. All electrons are taken to have one mean free path λ, which isn't calculated. Correlations that make electrons heavier are left out."], "values": {"plasma_frequency_eV": 3.6, "rms_fermi_velocity_1e5_m_per_s": 4.43, "resistivity_times_mean_free_path_1e-16_ohm_m2": 18.2, "lowest_plasma_frequency_eV": 3.28, "highest_plasma_frequency_eV": 3.79, "resistivity_times_mean_free_path_along_best_axis_1e-16_ohm_m2": 16.7, "resistivity_times_mean_free_path_along_worst_axis_1e-16_ohm_m2": 21.4}, "structure": {"cell": {"a": 6.964, "b": 4.509, "c": 10.47}, "sites": [["La", "2a", 0, 0, 0], ["La", "2b", 0.5, 0, 0.1694], ["Au", "4c", 0.2004, 0, 0.7074], ["Zn", "2a", 0, 0, 0.3005], ["Zn", "2b", 0.5, 0, 0.8784], ["Zn", "4c", 0.3155, 0, 0.4532]], "relaxed_in": "r²SCAN", "starting_structure": "a calculated one from the Alexandria database"}, "ground_state": {"method": "r²SCAN", "program": "dft", "energy_above_hull_meV_per_atom": 63, "magnetic_order": "none"}, "notes_on_the_results": {"notes": ["The plasma frequency is 3.79 eV along b, 3.71 along c and 3.28 along a, with a root mean square of 3.60. On their own k-mesh, these sums have 0.52 states per eV and atom at the Fermi level.", "The resistivity times λ is 16.7 × 10⁻¹⁶ Ω m² along b, 17.1 along c and 21.4 along a, with a harmonic mean of 18.2.", "The remaining notes are on the crystal's structure and ground state.", "Another structure of this formula, one from Alexandria in space group Cmcm, lies 44 meV per atom below the crystal."]}, "run_times": {"this_property": ["r²SCAN single point with band energies (8 atoms, 300 k-points, bands at 90 k-points): 60 s on 4 vCPUs (Intel Xeon).", "r²SCAN single point with band energies, 6 runs (8 atoms, 300 k-points): from 22 s (bands at 320 k-points) to 52 s (bands at 1,540 k-points) on 16 vCPUs (Intel Xeon), summing to 3.3 min.", "BoltzTraP2, band interpolation and Boltzmann transport, 4 runs (8 atoms, 5 bands): from 3 s (90 irreducible k-points) to 17 s (1,540 irreducible k-points) on 4 vCPUs (AMD EPYC), summing to 28 s.", "Together these used 59 vCPU-minutes."]}}